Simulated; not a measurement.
{"formula": "Ba2InSbO6", "space_group": "Fm-3m", "property": "point defect", "of": {"defect": "N on O's site"}, "method": {"name": "r²SCAN supercell at one k-point, searched from several starting structures in PBEsol, corrected for its size, and set against HSE06's band edges", "program": "VASP 6.6.1, with our DFT code for the band edges and the permittivity, and pydefect 0.10.1 for the correction", "known_error": "Twenty-four acceptors' levels were 0.26 eV from measured ones on average, and mostly too deep; formation energies were 0.5 eV off for Schottky and Frenkel pairs, nearly all in halides, and a like calculation of neutral oxygen vacancies was 0.8 eV off."}, "notes": ["Charges from +1 to −1 were calculated, in a supercell of 60 atoms whose images lie 10.2 Å apart. There, at one mean-value k-point, away from Γ, VASP relaxed eleven defect structures with PBEsol, and then, with r²SCAN, the best at each charge that the defect held. A relaxation stops, often at its first step in the second functional, once it is predicted to gain under 4 meV more in the first or 8 meV in the second, and that gain is counted. One that runs out of steps may have up to 50 meV left. The size correction (after Kumagai and Oba) uses a static permittivity of 18.2.", "N₂ and O₂ are taken as no richer than at 1000 K and 1 bar, and all else is at 0 K.", "Each charge's spin was chosen at a k-point that splits degenerate levels, and in PBEsol unless another came close there, so a higher one may be the true one. Only the nearest neighbours are listed, so longer bonds may be left out. HSE06 often makes so wide a gap too narrow, by a few tenths of an eV or, in the widest, by over 2 eV, so levels may lie further from one edge or both than is given, and one just inside the true gap may be missed. The edges' error also passes into the formation energies of charged states, and of those with a shallow or localised carrier.", "The remaining notes are on the crystal's structure and ground state.", "The gap of an oxide of Zn, Cd, In or tetravalent Sn in r²SCAN is often half the real one."], "structure": {"cell": {"a": 8.291}, "sites": [["Ba", "8c", 0.25, 0.25, 0.25], ["In", "4a", 0, 0, 0], ["Sb", "4b", 0.5, 0.5, 0.5], ["O", "24e", 0.26, 0, 0]], "relaxed_in": "r²SCAN", "starting_structure": "a calculated one from the Materials Cloud three-dimensional crystals database, as copied in the data set Massive Atomic Diversity"}, "values": {"host_band_gap_eV": 2.62, "stable_charges": [1, 0, -1], "transition_levels": [{"charges": "+1/0", "above_valence_band_eV": 1.31, "below_conduction_band_eV": 1.31}, {"charges": "0/-1", "above_valence_band_eV": 2.34, "below_conduction_band_eV": 0.28}], "formation_energy_with_fermi_level_at_valence_band_top_eV": {"+1": 1.78, "0": 3.09, "-1": 5.42}, "formation_energy_with_fermi_level_in_mid_gap_eV": 3.08, "growth_for_these_energies": {"favours_the_defect": "most", "chemical_potentials_from_elements_at_0_K_eV": {"N": -1.03, "O": -2.95}, "in_equilibrium_with": ["N₂ gas at 1000 K and 1 bar", "solid Ba₄InSbO₈ from the Materials Project", "solid InSb from the Materials Project"]}, "unpaired_electrons": {"+1": 2, "0": 1, "-1": 0}, "capture_of_a_carrier": {"charge_before": -1, "captures": "hole", "zero_phonon_line_eV": 2.34, "relaxation_energy_eV": 0.86, "mean_phonon_energy_meV": 48, "huang_rhys_factor": 17.9, "classical_barrier_to_nonradiative_capture_eV": 0.64, "emission_peak_if_radiative_eV": 1.48, "emission_width_at_300_K_eV": 0.56}}, "ground_state": {"method": "r²SCAN", "program": "our DFT code", "energy_above_hull_meV_per_atom": 0, "magnetic_order": "none"}, "notes_on_the_results": {"notes": ["Aligned by the mean electrostatic potential, HSE06's valence-band top lies 0.83 eV below r²SCAN's, and its conduction-band bottom 0.21 eV above r²SCAN's, whose gap is 1.57 eV with the supercell's settings. These values leave out spin–orbit coupling, which hardly changes the ground state's gap. Unless it is said below, a deep level stays put while those edges move, so its depth changes by that edge's shift.", "At a charge of −1, it has 1 Sb at 1.96 Å, 1 In at 2.09 Å and 2 Ba at 2.82 to 2.88 Å, where O had 1 Sb at 1.99 Å, 1 In at 2.16 Å and 2 Ba at 2.93 Å. At a charge of 0, with one unpaired electron and 78% of the atoms' spin on one N, it has 1 Sb at 2.04 Å, 1 In at 2.16 Å and 3 Ba at 2.92 to 2.96 Å, where O had 1 Sb at 1.99 Å, 1 In at 2.16 Å and 3 Ba at 2.93 Å. At a charge of +1, with two unpaired electrons and 73% of the atoms' spin on one N, it has 1 Sb at 2.11 Å, 1 In at 2.24 Å and 4 Ba at 3.03 Å, where O had 1 Sb at 1.99 Å, 1 In at 2.16 Å and 4 Ba at 2.93 Å.", "At a charge of −1 the defect can capture a hole from the valence-band top, which frees 2.34 eV. The atoms then move, by 2.2 amu^½ Å in mass-weighted distance, and give 0.86 eV to phonons, so the emission peaks at 1.48 eV. Of that relaxation, 0.37 eV is the correction for the cell's size, mostly for the ions' polarisation beyond it. The motion and its forces are only those within the cell. By the forces that set off that motion, the phonons' mean energy is 48 meV, and so the Huang–Rhys factor is 18. That makes the band 0.48 eV wide at half its height in the cold, and 0.56 eV at 300 K. The two states' parabolas cross 0.64 eV up, which is the classical barrier to capture without light. Any error in HSE06's gap passes into these energies. Stiff modes rule the phonons' mean energy, so the Huang–Rhys factor is a lower bound. The hole is taken from its band's edge, though by this method it first traps itself in this crystal, by 0.28 eV, which would lower the zero-phonon line by as much. In our tests in GaN, this method's emission peaks were 0.15 to 0.9 eV too low."]}, "run_times": {"this_property": ["Our DFT code, HSE06 single point (10 atoms, 4×4×4 k-mesh): 19 s on 16 vCPUs (AMD EPYC).", "Our DFT code, r²SCAN single point with band energies (10 atoms, 5×5×5 k-mesh, bands at 4 k-points): 6 s on 4 vCPUs (AMD EPYC).", "Our DFT code, r²SCAN DFPT Γ-point phonons, permittivity and Born charges with their ground state (10 atoms, 5×5×5 k-mesh, further k-points of its own for the field's response): 25 s on 16 vCPUs (AMD EPYC).", "pydefect, finite-size charge corrections, 10 runs: 2 s each on 4 vCPUs (AMD EPYC), summing to 20 s.", "Its runs, timed or not, include those on the perfect crystal, and any on an element, but not those behind its hull of competing phases."]}}